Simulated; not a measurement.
{"formula": "KP15", "space_group": "P-1", "property": "spin–orbit splittings at the band edges", "method": {"name": "r²SCAN with spin–orbit coupling", "program": "dft", "known_error": "In our tests on 11 semiconductors with no atom heavier than tellurium, r²SCAN's split-off energies were typically 5% under the measured ones (in Carrier and Wei, arXiv:cond-mat/0403409), while its gaps are usually too narrow, and its spin splittings have had only one test against measurement (Sakano et al., arXiv:1205.3005)."}, "notes": ["The bands, and so the gap, were made self-consistent with spin–orbit coupling, with no atom moved.", "The crystal has an inversion, which with time reversal keeps every level twofold, so no band's spins are split.", "Coordinates of k are in the reciprocal axes of the conventional cell.", "The remaining notes are on the crystal's structure and ground state.", "The gap in r²SCAN+rVV10 is typically 20 to 30% too narrow, by our tests."], "values": {"r²SCAN_gap_without_the_coupling_eV": 1.49, "r²SCAN_gap_with_the_coupling_eV": 1.49, "valence_top_at": "near k = (0, 0.25, −0.08)", "conduction_bottom_at": "zone-boundary point k = (0.5, 0.5, 0.5)", "valence_spin_splitting_meV": 0, "valence_spin_splitting_coefficient_α_eV_Å": 0, "conduction_spin_splitting_meV": 0, "conduction_spin_splitting_coefficient_α_eV_Å": 0}, "measured": ["Measured: band gap 1.8 eV (single crystal, photoluminescence)."], "structure": {"cell": {"a": 7.182, "b": 9.184, "c": 11.956, "alpha": 89.48, "beta": 78.31, "gamma": 71.67}, "sites": [["K", "2i", 0.216, 0.2902, 0.4974], ["P", "2i", 0.0113, 0.1569, 0.0899], ["P", "2i", 0.021, 0.0688, 0.6765], ["P", "2i", 0.0281, 0.6052, 0.8499], ["P", "2i", 0.1078, 0.7337, 0.1978], ["P", "2i", 0.1156, 0.5998, 0.6663], ["P", "2i", 0.2106, 0.9141, 0.778], ["P", "2i", 0.2489, 0.0053, 0.3169], ["P", "2i", 0.2854, 0.6208, 0.3227], ["P", "2i", 0.3044, 0.0405, 0.1299], ["P", "2i", 0.3131, 0.5155, 0.9113], ["P", "2i", 0.3361, 0.8091, 0.0646], ["P", "2i", 0.3432, 0.7069, 0.6578], ["P", "2i", 0.386, 0.2695, 0.8702], ["P", "2i", 0.4681, 0.4094, 0.2199], ["P", "2i", 0.483, 0.7685, 0.3167]], "relaxed_in": "r²SCAN+rVV10", "starting_structure": "a calculated one from the Materials Project"}, "ground_state": {"method": "r²SCAN+rVV10", "program": "dft", "energy_above_hull_meV_per_atom": 0, "magnetic_order": "none"}, "notes_on_the_results": {"notes": ["Without the coupling, neither edge is a threefold level that lies clear of the other bands, so no split-off energy is given."]}, "run_times": {"this_property": ["r²SCAN single point, 2 runs (32 atoms): 6 s (18 k-points) and 27 s (60 k-points) on 16 vCPUs (Intel Xeon).", "r²SCAN single point with band energies, 3 runs (32 atoms, 18 k-points): from 10 s (bands at 15 k-points) to 69 s (bands at 96 k-points) on 16 vCPUs, summing to 1.7 min.", "r²SCAN+SOC single point with band energies (32 atoms, 18 k-points, with a search for the band edges over many further k-points): 68 s on 16 vCPUs (Intel Xeon).", "Together these used 54 vCPU-minutes."]}}